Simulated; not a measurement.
{"step": "Si–H → H in one of that atom's back bonds", "site": "a dangling bond on Si, backed by two Si and one Ge (a centre of the Pb family)", "place": "0.9 Å into the Si₀.₇₅Ge₀.₂₅ from interface 1, strained Si₀.₇₅Ge₀.₂₅(001) under SiO₂", "stack": "SiO₂ on strained Si₀.₇₅Ge₀.₂₅(001)", "series": ["H that leaves one passivated site, to end in a back bond (at H106, a dangling bond on Si, backed by two Si and one Ge (a centre of the Pb family)) in a stack of SiO₂ on strained Si₀.₇₅Ge₀.₂₅(001), by the charge", "the step X–H → H in one of that atom's back bonds (X is the site's own atom), at the dangling bonds in a stack of SiO₂ on strained Si₀.₇₅Ge₀.₂₅(001)", "X–H → H in one of that atom's back bonds (X is the site's own atom), at the dangling bond that H106 leaves in a stack of SiO₂ on Si(001) (model 3), and in stacks of the same bonding, by the channel's share of Ge"], "model": "The clean cell has 208 atoms and is 10.9 × 10.9 Å in the plane. It repeats 18 Å of Si₀.₇₅Ge₀.₂₅ and 12 Å of amorphous SiO₂, with no vacuum. In the plane the Si₀.₇₅Ge₀.₂₅ has r²SCAN's lattice constant of Si (a = 5.444 Å). The alloy is ordered, but its atoms that bond to the film's anions are all Si, and so are those that bear H. Its band edges are those of a 16-atom cell of another order, which in r²SCAN lay within 0.06 eV (about 10% of the gap) of the mean of six random 64-atom ones. The film is one small, fully bonded network of about 2.2 g/cm³, which stands in for the glass. The channel's atoms with one, two and three bonds to O number 2, 5 and 2 at interface 1, and 2, 5 and 0 at interface 2. The cell has the bonds of a model of SiO₂ on Si(001). That is one of 48 networks that were annealed by switching bonds under a model of springs, with six H atoms on chosen sorts of site. The learned potential PET-MAD relaxed the lowest, and r²SCAN chose among eight for a low energy, a clean gap, a small field in the channel and a usual density. The cell was aged until 47 anneals and pushes with PET-MAD proposed nothing that r²SCAN put 0.01 eV lower. r²SCAN then relaxed its atoms and its period. A real interface has many local structures, and this is only one. The disorder of so small a cell leaves a built-in field of about 0.5 V/nm in the film, in HSE06, which shifts its levels with depth. The alloy's order has two planes of pure Si and two of half Ge in turn, which a trend with depth will follow. The three planes beside interface 2 have no Ge.", "method": "Plane-wave PAW DFT in our DFT code, with waves that fade out about a cutoff of 510 eV and end at 561, the one k-point (¼, ¼, ¼) and 0.01 eV of Gaussian smearing. A model of springs sketched routes for this step, with its possible partners and the sides from which they meet. PET-MAD and another learned potential followed those, and proposed 4 routes. The meta-GGA r²SCAN took a single point at each one's top, and relaxed the ends of each, with all atoms free in a fixed lattice. It ran a climbing-image nudged elastic band of five inner images on 1 of them. The screened hybrid HSE06 then relaxed that route's ends and band again. The values in the double range-separated hybrid HISS are single points on HSE06's structures. The values in the GGA RPBE are single points on r²SCAN's structures. The periodic images of each stage's fitted dipole are removed by this study's own model of layered dielectrics. Every functional's start, top and end were solved with a search for lower electronic states. This is one step at one site of one model, and another mechanism can be lower. The energies have no vibrations, tunnelling or temperature.", "known_errors": "Against 10 measured activation energies of H₂'s reaction with dangling bonds and of the H's loss, with zero-point terms, HSE06 was 0.35 eV off on average (16% of their size). That missed our marks, but beat predicting no change between like cases. The others' mean misses were: HISS 0.36 eV (17%), r²SCAN 0.39 eV (18%). At the Si and Ge of a channel, its barriers counted from H₂ in the gas were on average 0.33 eV too low (21%), and its energies to free an H atom 0.48 eV too high (18%). Some of the measured barriers count from H₂ dissolved in the oxide, which could move that first error by 0.1 eV (6%) either way. Those are all in Si, SiGe, SiC or SiO₂, and no other material's, passivant's or step's energy was checked. In 162 cases drawn at random, a wider search from another seed found a top over 0.1 eV lower in r²SCAN for 11, by up to 1.05 eV (65% of its barrier). In 124 cases, VASP's r²SCAN barrier on the same structures differed by 0.01 eV on average (0.9%).", "conventions": "The reaction energy is the end's less the start's. Each is this route's own local minimum, with the reactants or the products side by side, and their lowest form can lie well under it. Atoms keep their numbers in the clean stack, but for added ones and the site's own H, which follow those, and z runs across the layers. Each near atom is given in one periodic image, so a bond may cross the cell's edge. An IAO charge is an atom's charge in our DFT code's intrinsic atomic orbitals.", "bonds_in_HSE06": {"broken": ["Si100–Si105"], "formed": ["Si105–H209"]}, "barrier_eV": {"HSE06": 1.76, "HISS": 1.95, "r²SCAN": 1.71, "RPBE": 1.61}, "reverse_barrier_eV": {"HSE06": 0.09, "HISS": 0.13, "r²SCAN": 0.07, "RPBE": 0.03}, "reaction_energy_eV": {"HSE06": 1.67, "HISS": 1.82, "r²SCAN": 1.64, "RPBE": 1.58}, "agreement_of_the_functionals": {"spread_of_the_barrier": "0.34 eV, or 19% of HSE06's barrier", "all_give_the_reaction_energy_one_sign": true}, "paths": {"HSE06": {"distance_along_it_angstrom": [0.0, 0.04, 0.66, 1.43, 2.09, 2.61, 3.16], "uncorrected_energy_eV": [0.0, 0.0, 0.15, 1.07, 1.76, 1.71, 1.68], "lengths_angstrom": {"Si100–Si105": [2.3, 2.3, 2.28, 2.34, 2.7, 2.88, 2.9], "Si105–H209": [3.14, 3.14, 2.85, 2.16, 1.69, 1.57, 1.55]}}, "r²SCAN": {"distance_along_it_angstrom": [0.0, 0.56, 1.12, 1.65, 2.2, 2.72, 3.19], "uncorrected_energy_eV": [0.0, 0.1, 0.5, 1.31, 1.71, 1.66, 1.64], "lengths_angstrom": {"Si100–Si105": [2.3, 2.28, 2.27, 2.4, 2.73, 2.89, 2.91], "Si105–H209": [3.15, 2.92, 2.51, 2.02, 1.68, 1.57, 1.55]}}}, "hydrogen's_vibrations_in_r²SCAN": {"moving_atoms_with_all_others_held": ["H209"], "harmonic_modes_per_cm": {"start": [583, 613, 2147], "top": [447, 1042, 1857], "end": [427, 1101, 1947]}, "note": "The top's unstable mode needs atoms that are held here, so it isn't among these, and the top's zero-point term keeps a mode too many.", "zero_point_energy_to_add_eV": {"barrier": {"H": 0.0, "D": 0.0}, "reverse_barrier": {"H": -0.008, "D": -0.006}, "reaction_energy": {"H": 0.008, "D": 0.006}}}, "rates": {"about": "Estimates as (kT/h) exp(−barrier/kT), with any zero-point term above, and with no entropy or tunnelling. They are for atoms that already lie as at that end, so the supply of a reactant isn't in them. A barrier under 0.15 eV has none, nor has a path with no top between its ends, or an end that is held or that lies over a dip. The isotope ratio is from the harmonic partition functions of the modes above. An error of 0.1 eV is a factor of 18 at 125 °C, and of 6 at 400 °C.", "forward at 125 °C": {"log10_per_second": {"HSE06": -9.4, "HISS": -11.8, "r²SCAN": -8.7, "RPBE": -7.5}, "spread_in_decades": 4.3, "rate_over_that_with_D_for_every_moving_H": 1.0}, "forward at 400 °C": {"log10_per_second": {"HSE06": 0.0, "HISS": -1.5, "r²SCAN": 0.3, "RPBE": 1.1}, "spread_in_decades": 2.6, "rate_over_that_with_D_for_every_moving_H": 1.0}}, "electrons_in_HSE06": {"gap of Si₀.₇₅Ge₀.₂₅, eV": 0.91, "start": {"iao_charges": {"H209": -0.06, "Si100": 0.06, "Si105": 1.06}}, "top": {"iao_charges": {"H209": -0.06, "Si100": -0.04, "Si105": 1.14}}, "end": {"iao_charges": {"H209": -0.13, "Si100": 0.02, "Si105": 1.23}}}, "ends_in_HSE06": {"start": [{"atom": "H209", "bonds_angstrom": {"Si100": 1.487}}, {"atom": "Si100", "bonds_angstrom": {"H209": 1.487, "Si105": 2.304, "Si92": 2.32, "Ge93": 2.398}, "bond_angles_degrees": [100.0, 108.5, 110.1, 111.1, 112.1, 114.4]}, {"atom": "Si105", "bonds_angstrom": {"O200": 1.646, "O174": 1.652, "Si100": 2.304, "Ge103": 2.394}, "bond_angles_degrees": [101.4, 101.4, 104.9, 110.6, 117.0, 122.4]}], "end": [{"atom": "H209", "bonds_angstrom": {"Si105": 1.551, "Si100": 1.673}, "bond_angles_degrees": [128.1]}, {"atom": "Si100", "bonds_angstrom": {"H209": 1.673, "Si92": 2.381, "Ge93": 2.448}, "bond_angles_degrees": [77.6, 101.2, 103.1]}, {"atom": "Si105", "bonds_angstrom": {"H209": 1.551, "O174": 1.628, "O200": 1.632, "Ge103": 2.365}, "bond_angles_degrees": [99.5, 103.1, 107.0, 107.1, 111.9, 125.0]}]}, "near_atoms_in_HSE06_angstrom": {"start": {"H209": [-0.77, 1.26, -0.64], "Si100": [0.16, 0.34, -1.33], "Si105": [1.54, -0.7, 0.2], "O174": [2.13, 0.59, 1.04], "O200": [0.96, -1.73, 1.35], "Si92": [-0.99, -1.11, -2.73], "Si135": [1.84, 1.15, 2.53], "O190": [-2.7, -2.06, -0.01], "Si117": [0.78, -1.59, 2.96], "Ge93": [1.78, 1.64, -2.53], "O206": [1.14, -0.05, 3.36], "Si99": [-1.98, -2.7, -1.32], "O172": [0.85, 2.42, 2.59], "O208": [-0.77, -3.67, -0.79], "Ge103": [3.14, -2.09, -0.92], "O107": [-2.74, 2.49, -2.1], "O197": [-3.5, 2.88, 0.36], "O108": [-1.49, 4.25, -0.99], "Si83": [-2.37, 0.16, -4.11], "Si97": [-3.0, 3.63, -0.98], "Si82": [0.38, 3.04, -3.87], "O144": [4.57, 1.64, -0.8], "Si89": [-3.79, 1.48, -2.84], "Si125": [4.21, -3.24, 0.96], "O201": [3.96, -2.95, 2.55]}, "top, those over 0.1 Å from the start": {"H209": [0.0, 0.0, 0.0], "Si100": [-0.2, 0.7, -1.38], "Ge93": [1.79, 1.6, -2.43]}, "end, those over 0.1 Å from the start": {"H209": [0.31, -0.62, -0.48], "Si100": [-0.25, 0.74, -1.27], "Si105": [1.66, -0.8, 0.27], "O174": [2.01, 0.62, 0.97], "O200": [1.17, -1.82, 1.45], "Si92": [-0.96, -1.01, -2.71], "Si117": [0.85, -1.59, 3.03], "Ge93": [1.73, 1.56, -2.46]}}, "other_routes_in_r²SCAN": ["Its end relaxed to the start's bonds, or most of the way.", "Its end relaxed to the start's bonds, or most of the way."], "run_times": ["r²SCAN relaxation in our DFT code (208 atoms): 37 s on 16 vCPUs (AMD EPYC).", "r²SCAN single point with a search for lower states in our DFT code, 4 runs (208 atoms): 97 to 179 s each on 16 vCPUs (AMD EPYC, Intel Xeon).", "sketches of the reaction's routes from a model of springs: 7 s on 2 vCPUs (AMD EPYC).", "searches for saddles and their ends with a learned potential, and not DFT (208 atoms): 6 s on one shared H100.", "r²SCAN single point in our DFT code, 4 runs (208 atoms): 30 to 77 s each on 16 vCPUs (AMD EPYC, Intel Xeon, Intel Xeon 6975P-C).", "r²SCAN relaxation of a reaction's end in our DFT code, 7 runs (208 atoms): 50 to 166 s each on 16 vCPUs (AMD EPYC, AMD EPYC 9755, Intel Xeon).", "search of the reaction's routes with the learned potential PET-MAD (208 atoms): 831 s on 16 vCPUs (AMD EPYC).", "r²SCAN elastic band in our DFT code (208 atoms): 1,007 s on 16 vCPUs (AMD EPYC 9755).", "HSE06 relaxation in our DFT code (208 atoms): 221 s on 16 vCPUs (AMD EPYC).", "HSE06 single point with a search for lower states in our DFT code, 4 runs (208 atoms): 29 to 34 s each on one H100.", "HSE06 relaxation of a reaction's end in our DFT code, 2 runs (208 atoms): 244 to 441 s each on 16 vCPUs (AMD EPYC, Intel Xeon).", "HSE06 elastic band in our DFT code (208 atoms): 1,904 s on 32 vCPUs (AMD EPYC 9755).", "HISS single point with a search for lower states in our DFT code, 3 runs (208 atoms): 44 to 45 s each on one H100.", "HISS single point with a search for lower states in our DFT code (208 atoms): 58 s on one H200.", "RPBE single point with a search for lower states in our DFT code, 4 runs (208 atoms): 51 to 142 s each on 16 vCPUs (AMD EPYC, AMD EPYC 9755, Intel Xeon).", "r²SCAN displacements of hydrogen in our DFT code, 3 runs (208 atoms): 200 to 276 s each on 16 vCPUs (AMD EPYC 9755, Intel Xeon)."]}